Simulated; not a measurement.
{"formula": "ZnMo2O4", "space_group": "P-1", "property": "band gap and magnetic moments under pressure", "method": {"name": "r²SCAN+U (U = 2.7 eV on Mo), from cells of slightly less and more volume with the shape and atoms relaxed, at 0 K", "program": "dft", "known_error": "In our tests of r²SCAN on nine mostly stiff crystals without moments, the gap's dE/d ln V was on average 1.0 eV from the measured one and its dE/dP 7 meV per GPa, though a soft crystal's error per GPa can be many times that, and those tests say nothing of a magnet's slopes."}, "notes": ["The remaining notes are on the crystal's structure and ground state.", "The gap in r²SCAN+U may be too narrow, but a U on Mo or W can also open a gap in a crystal that is really a metal.", "r²SCAN+U can choose the wrong magnetic order, or give one to a crystal that really has none."], "caution": "Some of these results are doubtful; see the notes after them.", "structure": {"cell": {"a": 3.227, "b": 7.49, "c": 7.801, "alpha": 78.48, "beta": 79.42, "gamma": 78.02}, "sites": [["Zn", "2i", 0.1053, 0.4062, 0.3954], ["Mo", "2i", 0.1657, 0.0092, 0.691], ["Mo", "2i", 0.3576, 0.3181, 0.9644], ["O", "2i", 0.1314, 0.8255, 0.9044], ["O", "2i", 0.1791, 0.508, 0.146], ["O", "2i", 0.2203, 0.1328, 0.4184], ["O", "2i", 0.4608, 0.8517, 0.2336]], "relaxed_in": "r²SCAN+U (U = 2.7 eV on Mo)", "starting_structure": "a calculated one from the Materials Project"}, "values": {"gap_slope_with_pressure_meV_per_GPa": -9.9, "gap_slope_with_log_volume_eV": 1.48, "least_direct_gap_slope_with_log_volume_eV": null, "log_moment_slope_with_log_volume": 0.0, "hydrostatic_bulk_modulus_GPa": 149}, "ground_state": {"method": "r²SCAN+U", "program": "dft", "energy_above_hull_meV_per_atom": 123, "band_gap_eV": 0.54, "magnetic_order": "antiferromagnetic"}, "notes_on_the_results": {"notes": ["With 2% less and more volume (steps of 0.02 in ln V), and the shape and atoms relaxed, in the same magnetic order, the pressure changes by +3.04 and −2.92 GPa, which is a bulk modulus of 149 GPa. Each 1% of volume changes a by 0.33%, b by 0.44% and c by 0.15%, and the angles too.", "The r²SCAN+U gap changes by −31 meV when squeezed and by +28 meV when stretched, so dE/d ln V is 1.48 eV and dE/dP is −9.9 meV per GPa.", "The least direct gap changes by +11 meV when squeezed and by +16 meV when stretched. Those make no single slope. The squeezed side alone gives a dE/d ln V of −0.57 eV and the stretched side 0.78, and neither counts as a result.", "The integral of the spin density's size, which is 0.73 μB per atom, changes by +0.14% when squeezed and by +0.15% when stretched, so d ln m/d ln V is 0.00.", "The remaining notes are on the crystal's structure and ground state.", "The crystal's relaxation began in space group P1 with 14 atoms in the primitive cell, and ended within 0.03 Å of the higher symmetry of space group P-1.", "The crystal lies 123 meV per atom above another structure of this formula, one from the Materials Project in space group Fd-3m.", "A U works against bonds between atoms of Mo or W, and favours moments in their place. In this crystal, atoms of Mo or W have moments, and their polyhedra share edges or faces. Not all such neighbours really bond. But if these do, their moments, their couplings and the gap may be false, and a form with shorter bonds may be more stable. An oxide may also seem much more stable than it is: of 36 with such moments, the U lowered the energy above the hull in 28, and by over 100 meV per atom in 11."]}, "run_times": {"this_property": ["r²SCAN+U relaxation in a fixed cell, 11 runs (28 atoms, 128 k-points, spin-polarised): from 53 s (1 step) to 2.7 min (7 steps) on 16 vCPUs (AMD EPYC), summing to 23 min.", "r²SCAN+U single point with band energies, 3 runs (28 atoms, 128 k-points, spin-polarised): from 43 s (bands at 49 k-points) to 45 s (bands at 50 k-points) on 16 vCPUs (AMD EPYC), summing to 2.2 min.", "Together these used 6.8 vCPU-hours."]}}